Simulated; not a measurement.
{"formula": "V6GaSn", "space_group": "Amm2", "property": "Mössbauer parameters", "of": {"nucleus": "119Sn"}, "method": {"name": "r²SCAN", "program": "dft", "known_error": "In our tests its isomer shifts missed 27 measured ones by 0.12 mm/s on average, and its splittings were typically a quarter off, and too large for tin(II)."}, "notes": ["The parameters are for atoms at rest. Velocities are for the γ ray of 23.87 keV. The splitting has the sign of eQVzz, for the excited level's tabulated quadrupole moment Q of −132 mb (Stone, IAEA, INDC(NDS)-0833, 2021).", "The hyperfine field rests on the calculated magnetic order, leaves out its orbital and dipolar parts, and isn't given as a value. At Sb in Pd₂MnSb it was 15% too large (Phys. Rev. C 13, OSTI 7362589).", "The isomer shift is against CaSnO₃ or SnO₂, from the density at the nucleus by a straight line that is fitted to the measured shifts of 27 sites. How well it ranks similar crystals hasn't been tested.", "Spin–orbit coupling is left out, which can move the gradients at and beside Sn. In our tests it moved some heavy elements' by next to nothing, and Bi's in Bi₂Se₃ by over half.", "The gradients are those of the magnetic state, whose order, uneven filling of the orbitals or slight distortion can give a site a gradient or an asymmetry that the structure's symmetry forbids.", "The remaining notes are on the crystal's structure and ground state.", "r²SCAN can give a metal moments that are too large, or that the real one lacks, and can choose the wrong order.", "r²SCAN's large moments on V made several metals' volumes over 5% too large in our tests."], "values": {"sites": {"Sn": {"isomer_shift_mm_per_s": 1.47, "quadrupole_splitting_mm_per_s": 0.03, "Vzz_1e21_V_per_m2": -0.37, "asymmetry": 0.52, "Vzz_axis": "along c", "contact_hyperfine_field_T": null}}}, "structure": {"cell": {"a": 4.384, "b": 5.94, "c": 9.039}, "sites": [["V", "2a", 0, 0, 0], ["V", "2b", 0.5, 0, 0.262], ["V", "4d", 0, 0.2316, 0.2335], ["V", "4e", 0.5, 0.2515, 0.5253], ["Ga", "2a", 0, 0, 0.4819], ["Sn", "2b", 0.5, 0, 0.7784]], "relaxed_in": "r²SCAN", "starting_structure": "a calculated one from the Alexandria database"}, "ground_state": {"method": "r²SCAN", "program": "dft", "energy_above_hull_meV_per_atom": 30, "magnetic_order": "antiferromagnetic"}, "notes_on_the_results": {"notes": ["At Sn the calculation gives a contact hyperfine field of zero.", "By Löwdin's projections, Sn's valence shell holds 1.34 s and 3.36 p electrons, of which the p orbital along the axis of Vzz holds 1.08 electrons, and the two across it 1.14 each on average. These counts move charge from anions to cations, so they compare only between sites with like neighbours, and to about 0.03 electron. In our tests an imbalance of under 0.2 electron followed the gradient poorly. In a few test crystals an s electron was worth about +3.6 mm/s of shift, and a p electron −0.4."]}, "run_times": {"this_property": ["r²SCAN single point with electric field gradients, 2 runs (16 atoms, spin-polarised): 1.9 min (360 k-points) and 3.2 min (800 k-points) on 16 vCPUs (AMD EPYC).", "r²SCAN single point (16 atoms, 360 k-points, spin-polarised): 1.9 min on 16 vCPUs (AMD EPYC).", "Together these used 1.9 vCPU-hours."]}}